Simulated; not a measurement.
{"formula": "Sc3Zr13", "space_group": "Amm2", "property": "plasma frequency and Fermi velocity", "method": {"name": "r²SCAN", "program": "The DFT code and BoltzTraP2 26.3.1", "known_error": "In our tests on 28 metals, its plasma frequencies missed the measured ones by 13% in the median and were mostly too high, most of all in the magnets Fe and FeSn, at 1.7 and 2.6 times the measured."}, "notes": ["BoltzTraP2 interpolated the bands from 678 irreducible k-points. The sums over the Fermi surface are at 300 K, without spin–orbit coupling. The plasma frequency is Drude's, unscreened. All electrons are taken to have one mean free path λ, which isn't calculated. Correlations that make electrons heavier are left out."], "values": {"plasma_frequency_eV": 2.7, "rms_fermi_velocity_1e5_m_per_s": 3.02, "resistivity_times_mean_free_path_1e-16_ohm_m2": 22.7, "lowest_plasma_frequency_eV": 2.42, "highest_plasma_frequency_eV": 2.98, "resistivity_times_mean_free_path_along_best_axis_1e-16_ohm_m2": 19.3, "resistivity_times_mean_free_path_along_worst_axis_1e-16_ohm_m2": 25.5}, "structure": {"cell": {"a": 6.509, "b": 10.275, "c": 11.289}, "sites": [["Sc", "2a", 0, 0, 0], ["Sc", "4c", 0.2496, 0, 0.2488], ["Zr", "2a", 0, 0, 0.5011], ["Zr", "2b", 0.5, 0, 0.5015], ["Zr", "2b", 0.5, 0, 0.9974], ["Zr", "4c", 0.2502, 0, 0.7509], ["Zr", "4d", 0, 0.2503, 0.334], ["Zr", "4e", 0.5, 0.2492, 0.3348], ["Zr", "8f", 0.2516, 0.2492, 0.5834]], "relaxed_in": "r²SCAN", "starting_structure": "a calculated one from the Alexandria database"}, "ground_state": {"method": "r²SCAN", "program": "dft", "energy_above_hull_meV_per_atom": 21, "magnetic_order": "none"}, "notes_on_the_results": {"notes": ["The plasma frequency is 2.98 eV along a, 2.67 along c and 2.42 along b, with a root mean square of 2.70. On their own k-mesh, these sums have 0.72 states per eV and atom at the Fermi level.", "The resistivity times λ is 19.3 × 10⁻¹⁶ Ω m² along a, 24.2 along c and 25.5 along b, with a harmonic mean of 22.7."]}, "run_times": {"this_property": ["r²SCAN single point with band energies, 7 runs (16 atoms, 120 k-points): from 20 s (bands at 44 k-points) to 94 s (bands at 678 k-points) on 16 vCPUs (AMD EPYC), summing to 7.5 min.", "BoltzTraP2, band interpolation and Boltzmann transport, 4 runs (16 atoms, 15 bands): from 3 s (44 irreducible k-points) to 5 s (678 irreducible k-points) on 4 vCPUs (AMD EPYC), summing to 15 s.", "Together these used 2.0 vCPU-hours."]}}